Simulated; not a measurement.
{"kind": "the pinning of a ferroelectric domain wall by a point defect", "material": "HfO₂", "phase": "the polar orthorhombic phase (Pca2₁), with its long axis a, its polar and spacer layers of oxygen stacked along b, and its polar axis c. Its non-polar parent is taken as the cubic fluorite", "condition": "on its own relaxed lattice", "wall": "180° wall on (010), with the tetragonal pattern reversed and the polar layers in register, which is locally Pbca", "domains": "B is A under the operation (a,b,−c) about a cation's site of the cubic fluorite. The tetragonal pattern is the oxygen columns' alternating shift along a.", "route": "As the wall moves, each oxygen stays within its own tetrahedron of cations. A layer at the wall can shear into the monoclinic phase, which may be lower, and isn't counted as a form of this wall.", "defect": "a proton bound to O, with a charge of +1", "site": "at (0.25, 0.75, 0.25) of the non-polar parent's cell. The oxygen's site has 3 cation neighbours in A and 3 in B", "method": "Plane-wave PAW DFT at 0 K, with no applied field and no zero-point energy, in our DFT code, whose builds are named with the runs below. The main method is r²SCAN+rVV10, on whose forces the structures were relaxed. The periodic cell has 168 sites and two walls, and is 35 Å long. Its vectors are held at the clean cell's, midway through a step. The defect repeats every 7.3 Å along the wall, one to 53 Å², and every energy is for that area. A uniform background balances its charge, with no correction. Its images make a charged sheet, whose field can attract a wall that is more polarisable than a domain. One wall was put at 4 places, 5.0 Å apart. At each, the defect began on its own site, wherever the switching had carried that, and its diffusion wasn't searched. Deep in a domain the defect lies 12.5 Å or more from either wall. Each time DFT relaxed it, the learned potential PET-MAD then relaxed 11 shaken copies, and DFT tried the lowest other forms that it found, and those from the wall's other places, if any. PET-MAD also relaxed up to 12 starts each time with one nearby oxygen moved by about 1 Å. DFT tried up to three low forms from those, and any like forms from the other places, short of a hop, which lowered none of the structures. Switching carries the defect along, and a wall that leaves it behind wasn't calculated. A wall's stated distance leaves out any slide or lean of under a fifth of a step. At its lowest place, the host's moves and any empty site count from a clean cell whose wall lies only about there, which can shift them by 0.1 Å or more. A climbing elastic band joins each place to the next. It began on the clean wall's path, and on another too where PET-MAD found a lower one from other orders of the moving rows. The values in r²SCAN, PBEsol, LDA and HSE06 are single points on the main method's structures, stretched to each one's own lattice, which tend to agree better than separate relaxations would. Our DFT code's energies are on a shifted 2×2×1 k-mesh, at a cutoff of 540 eV (510 in HSE06). Its search for lower electronic states was on for each of those points, which were closed shells, without spin.", "numerical_checks": "For 55 cases in AlN, GaN and ZnO, a cell of 1.5 or 2 times the area, with longer columns, changed 54 bindings by 0.012 eV on average (7% of their mean size, and 0.15 eV at most, though some under 0.04 eV rose by half or more), and one by 0.22 eV, or 46% (GaN's N vacancy with a charge of +3, which took another form in the wider cell). But the barrier through the defect, less the clean wall's, fell in 46 of the 47 that have one, on average by about 100% of its mean size, and in nine enough to change its sign. For three defects in PbTiO₃, at 2.25 times the area, those two changes were 27% and 87%. For six at HfO₂'s Pbca wall, at twice the area, they were 7% and 104%, and for a charged vacancy the second changed sign. At another of HfO₂'s (010) walls three bindings fell by 8 to 38%, most for a charged vacancy that had held the wall partway through a step. So barriers, and such bindings, hold only for the cell that is named. Other walls of fluorites, and the niobates, hadn't been compared so. In 16 cases VASP's bindings on the same structures differed by 4% on average. Three times as many shaken copies changed none of 15 defects in AlN, HfO₂ and PbTiO₃ by over 1 meV, but shakes can miss a lower form altogether. Only fluorites can have had such starts, and the method says if they did. ", "series": ["The 180° wall on (010), with the tetragonal pattern reversed and the polar layers in register, which is locally Pbca, moving so that each oxygen stays within its own tetrahedron of cations, in HfO₂, on its own relaxed lattice, with a defect at (0.25, 0.75, 0.25) of the non-polar parent's cell, in a supercell of 168 sites, changing the defect", "The 180° wall on (010), with the tetragonal pattern reversed and the polar layers in register, which is locally Pbca, moving so that each oxygen stays within its own tetrahedron of cations, with a proton bound to O, with a charge of +1, at (0.25, 0.75, 0.25) of the non-polar parent's cell, in a supercell of 168 sites, changing the crystal"], "lab_check": "No measured wall energy, barrier or binding energy was found for HfO₂ or ZrO₂, so these values are unchecked. Of the first twelve 180° walls calculated in Hf₀.₅Zr₀.₅O₂, the main method's lowest is the one that is locally Pbca, which is the one that has been imaged (PMC8814215). That is a weak test, since earlier calculations agree. A preprint's line scans find more La at two of HfO₂'s walls than in the domains (arXiv:2603.15041), and our mark, set beforehand, was that La paired with a vacancy binds by over 0.05 eV at more than half of the walls. It does so at four of the six that were calculated, one of them by only 0.07 eV, and the other two give no binding, since the vacancy hops. That too is weak, as it tests only a sign, and our rule for telling a hop was settled after those runs.", "doubts": ["Some of these results are doubtful; see the notes after them."], "frame": "The wall lies in the xy plane, with the domain A above it and B below, and a step moves it upwards, so that B grows. From the non-polar parent, A's cations are shifted against its anions towards +x, and B's towards −x, and at a 90° wall both towards +z as well. A row is a line of atoms along x.", "meanings": "The binding energy is how far the lowest of the wall's places lies below the defect deep in the domain that it prefers. It's about zero or negative for a defect that repels the wall. It's counted from the named site, and another may be far lower even in a domain. The highest climb is the largest rise from any place to a later one as the wall passes, where steps beyond those calculated are taken to have the clean barrier.", "binding_energy_eV": {"r²SCAN+rVV10": 0.012, "r²SCAN": 0.015, "PBEsol": 0.013, "LDA": 0.011, "HSE06": 0.016}, "energy_deep_in_B_less_that_deep_in_A_eV": {"r²SCAN+rVV10": 0.0, "r²SCAN": 0.0, "PBEsol": 0.0, "LDA": -0.001, "HSE06": 0.0}, "clean_wall's_barrier_eV": {"r²SCAN+rVV10": 2.124, "r²SCAN": 2.063, "PBEsol": 1.937, "LDA": 1.975, "HSE06": 1.934}, "barrier_of_the_step_through_the_defect_upwards_and_downwards_eV": {"r²SCAN+rVV10": [2.634, 2.595], "r²SCAN": [2.559, 2.513], "PBEsol": [2.357, 2.315], "LDA": [2.394, 2.358], "HSE06": [2.433, 2.383]}, "highest_climb_to_pass_the_defect_upwards_and_downwards_eV": {"r²SCAN+rVV10": [2.634, 2.622], "r²SCAN": [2.559, 2.544], "PBEsol": [2.357, 2.343], "LDA": [2.394, 2.382], "HSE06": [2.433, 2.417]}, "agreement": "Every method puts the defect's binding energy to the wall within 0.02 of zero. The methods agree on the sign of the barrier of the step through the defect, as the mean of its two directions, less the clean wall's, and span 19% of the largest value. The methods agree on the sign of the highest climb to pass the defect, in the harder direction, less the clean wall's barrier, and span 18% of the largest value.", "as_the_wall_passes": {"states": ["defect deep in A", "wall 7.5 Å below the proton's anion", "top of band 1", "wall 2.5 Å below the proton's anion", "top of band 2", "wall 2.5 Å above the proton's anion", "top of band 3", "wall 7.5 Å above the proton's anion", "defect deep in B"], "energies_eV": {"r²SCAN+rVV10": [0.0, -0.001, 2.177, -0.012, 2.622, 0.027, 2.262, 0.006, 0.0], "r²SCAN": [0.0, -0.002, 2.098, -0.015, 2.544, 0.031, 2.245, 0.007, 0.0], "PBEsol": [0.0, -0.001, 1.976, -0.014, 2.343, 0.028, 2.047, 0.006, 0.0], "LDA": [0.0, -0.001, 2.042, -0.012, 2.382, 0.023, 2.007, 0.005, -0.001], "HSE06": [0.0, -0.002, 1.984, -0.016, 2.417, 0.034, 2.071, 0.007, 0.0]}}, "in_r²SCAN+rVV10": {"clean_wall_energy_mJ_per_m2": -39, "single_domain": {"lattice_Å": {"a": 5.231, "b": 5.018, "c": 5.043}, "change_of_polarisation_as_the_wall_passes_by_Berry_phases_µC_per_cm2": 108.0}, "deep_in_A": {"a proton bound to O": {"distances_to_the_nearest_counter_ions_Å": [0.97, 1.94], "Bader_charge": 0.57}, "furthest_move_of_a_host_atom": "Hf, by 0.18 Å"}, "deep_in_B": {"a proton bound to O": {"distances_to_the_nearest_counter_ions_Å": [0.97, 1.94], "Bader_charge": 0.57}, "furthest_move_of_a_host_atom": "Hf, by 0.18 Å"}, "at_the_lowest_of_the_wall's_places": {"a proton bound to O": {"distances_to_the_nearest_counter_ions_Å": [0.97, 1.94], "Bader_charge": 0.57}, "furthest_move_of_a_host_atom": "Hf, by 0.17 Å"}}, "from_the_last_filled_level_to_the_first_empty_one_on_the_k-mesh_deep_in_A_deep_in_B_and_at_the_lowest_place_eV": {"about": "The charged sheet bends the bands across this cell, which can narrow these by 1 eV or more, and in a squat cell its images can widen them. So they're neither the crystal's gap nor a lone defect's level.", "r²SCAN+rVV10": [4.88, 4.89, 4.8], "HSE06": [5.97, 5.98, 5.89], "with_the_walls_and_no_defect": {"r²SCAN+rVV10": 5.1, "HSE06": 6.25}}, "structure_in_r²SCAN+rVV10": {"about": "The atoms within 3.9 Å of the defect at the lowest of the wall's places, in Å from it.", "atoms": ["H 0.000 0.000 0.000", "O 0.316 -0.726 -0.566", "O 0.982 1.052 1.300", "O 0.376 1.798 -1.350", "O -1.522 1.244 1.315", "Hf 2.361 -0.303 0.434", "Hf -0.296 0.107 -2.461", "O 1.019 -1.537 1.701", "O -2.117 0.551 -1.349", "O -1.504 -1.364 1.740", "Hf -0.290 -2.646 0.431", "Hf -0.262 2.673 0.382", "Hf -0.264 0.021 2.755", "Hf -2.804 -0.311 0.377", "O -2.140 -2.081 -0.568", "O 2.933 0.560 -1.313", "O 2.897 -2.050 -0.570", "O 1.042 -1.335 -3.202", "O 0.407 -3.356 -1.323", "O -1.490 -1.483 -3.243", "O -2.146 3.181 -0.570"]}, "notes_on_the_results": {"doubts": ["Band 2 has more humps than its images resolve, so a lower form or path may have been missed."]}, "run_times": ["r²SCAN+rVV10 relaxation of the unit cell in our DFT code, with starts or steps proposed by the learned potential PET-MAD, and its Berry phases (12 atoms): 73 s on 8 vCPUs (AMD EPYC).", "r²SCAN+rVV10 relaxations and elastic bands of a clean wall in our DFT code, with starts or steps proposed by the learned potential PET-MAD and a rough term for long-range fields (84 atoms): 2,185 s on 16 vCPUs (AMD EPYC).", "r²SCAN+rVV10 single points in our DFT code, with a search for lower electronic states, 3 runs (84 to 169 atoms): 265 to 1,554 s each on 16 vCPUs (AMD EPYC, Intel Xeon).", "r²SCAN+rVV10 relaxations and elastic bands of the clean wall in the defect's cell, in our DFT code, with starts or steps proposed by the learned potential PET-MAD (168 atoms): 2,914 s on 16 vCPUs (AMD EPYC).", "r²SCAN+rVV10 relaxations of the defect with the wall at one place, in our DFT code, with starts or steps proposed by the learned potential PET-MAD, 6 runs (169 atoms): 348 to 465 s each on 16 vCPUs (AMD EPYC, Intel Xeon, Intel Xeon Platinum 8488C).", "r²SCAN+rVV10 relaxations in our DFT code, where the defect's forms at the wall's places differed, from each other's: 7 s on 16 vCPUs (AMD EPYC 9755).", "a search by the learned potential PET-MAD for forms of the defect with one anion moved far, and r²SCAN+rVV10 relaxations in our DFT code of any low ones, 6 runs: 115 to 184 s each on 16 vCPUs (AMD EPYC, Intel Xeon).", "r²SCAN+rVV10 elastic bands of one step of the wall, in our DFT code, with starts or steps proposed by the learned potential PET-MAD, 3 runs (169 atoms): 2,165 to 6,578 s each on 16 vCPUs (AMD EPYC, AMD EPYC 9755, Intel Xeon).", "r²SCAN relaxation of the unit cell in our DFT code, with starts or steps proposed by the learned potential PET-MAD, and its Berry phases (12 atoms): 61 s on 8 vCPUs (AMD EPYC).", "r²SCAN single points in our DFT code, with a search for lower electronic states, 2 runs (168 to 169 atoms): 803 to 2,415 s each on 16 vCPUs (Intel Xeon).", "PBEsol relaxation of the unit cell in our DFT code, with starts or steps proposed by the learned potential PET-MAD, and its Berry phases (12 atoms): 63 s on 8 vCPUs (AMD EPYC).", "PBEsol single points in our DFT code, with a search for lower electronic states, 2 runs (168 to 169 atoms): 190 to 398 s each on 16 vCPUs (Intel Xeon).", "LDA relaxation of the unit cell in our DFT code, with starts or steps proposed by the learned potential PET-MAD, and its Berry phases (12 atoms): 55 s on 8 vCPUs (AMD EPYC).", "LDA single points in our DFT code, with a search for lower electronic states, 2 runs (168 to 169 atoms): 209 to 546 s each on 16 vCPUs (AMD EPYC, Intel Xeon).", "HSE06 relaxation of the unit cell in our DFT code, with starts or steps proposed by the learned potential PET-MAD (12 atoms): 63 s on 8 vCPUs (AMD EPYC).", "HSE06 single points in our DFT code, with a search for lower electronic states (168 atoms): 111 s on one H100.", "HSE06 single points in our DFT code, with a search for lower electronic states (169 atoms): 10,635 s on 16 vCPUs (AMD EPYC)."]}